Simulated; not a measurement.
{"formula": "Mo2BC", "space_group": "Cmcm", "property": "the elastic constants, and the bulk, shear and Young's moduli", "method": {"name": "small strains, starting from the crystal as relaxed in optB88-vdW", "program": "VASP 6.6.1", "run_in": "optB88-vdW", "as_run": ["VASP strained the relaxed crystal, in optB88-vdW."], "in_general": "The cell is strained slightly along each independent direction, its atoms are relaxed, and the elastic constants are read from the stresses, in the ground state's own method and magnetic order. The moduli are Hill's means for a dense polycrystal at 0 K. They say how a perfect crystal gives at first, and nothing of when it yields or breaks. Our DFT code, VASP or ABINIT gives the forces and stresses, and our own scripts fit the constants to them. Outside our DFT code they also relax the atoms, and they correct VASP's stress for its cutoff."}, "notes": ["VASP strained the relaxed crystal, in optB88-vdW."], "values": {"bulk_modulus_in_GPa": 313, "shear_modulus_in_GPa": 178, "Young's_modulus_in_GPa": 449}, "structure": {"cell": {"a": 3.11, "b": 17.554, "c": 3.073}, "sites": [["Mo", "4c", 0, 0.0722, 0.25], ["Mo", "4c", 0, 0.3148, 0.25], ["B", "4c", 0, 0.4722, 0.25], ["C", "4c", 0, 0.1914, 0.25]], "relaxed_in": "optB88-vdW", "starting_structure": "a calculated one from the Materials Project"}, "notes_on_the_results": {"notes": ["Elastic constants in GPa (atoms relaxed under strains of about 2%, x along a and y in the plane of a and b): C₁₁ = 516, C₁₂ = 206, C₁₃ = 212, C₂₂ = 526, C₂₃ = 195, C₃₃ = 550, C₄₄ = 161, C₅₅ = 248, C₆₆ = 168.", "A polycrystal, by Hill's mean: bulk modulus 313 GPa, shear modulus 178 GPa, Young's modulus 449 GPa, Poisson's ratio 0.26."]}, "run_times": {"this_calculation": ["The learned potential PET-OMat, finite-difference Hessian to precondition DFT's relaxation, 6 runs (8 atoms): 9 to 10 s each on 4 vCPUs (AMD EPYC), summing to 58 s.", "VASP, optB88-vdW relaxation in a fixed cell for the elastic constants, 6 runs (8 atoms, 22×22×22 k-mesh): from 2.8 h (6 steps) to 4.2 h (5 steps) on 16 vCPUs (AMD EPYC), summing to 20 h.", "Together these used 328 vCPU-hours."]}}